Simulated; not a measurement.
{"formula": "Ni4PtAl", "space_group": "C2/m", "property": "electric field gradients and quadrupole couplings", "method": {"name": "r²SCAN", "program": "our DFT code", "known_error": "These runs use our DFT code's usual PAW data, as the ground state did."}, "notes": ["The gradients are for atoms at rest. Vzz is the tensor's principal value of largest size. A coupling is the size of eQVzz/h, for the isotope's tabulated quadrupole moment Q (Stone, IAEA, INDC(NDS)-0833, 2021). A site's number counts its element's sites in the structure's order.", "Spin–orbit coupling is left out, which can move the gradients at and beside Pt. In our tests it moved some heavy elements' by next to nothing, and Bi's in Bi₂Se₃ by over half.", "We haven't compared a gradient at Pt with measurement, so the known error doesn't cover it.", "The gradients are those of the magnetic state, whose order, uneven filling of the orbitals or slight distortion can give a site a gradient or an asymmetry that the structure's symmetry forbids. Where it makes a site's atoms differ, the largest is given. An NQR line leaves out the hyperfine field of that order, which would split it.", "The remaining notes are on the crystal's structure and ground state.", "r²SCAN can give a metal moments that are too large, or that the real one lacks, and can choose the wrong order."], "caution": "Some of these results are doubtful; see the notes after them.", "structure": {"cell": {"a": 8.91, "b": 5.081, "c": 6.424, "beta": 103.6}, "sites": [["Ni", "4g", 0, 0.2458, 0], ["Ni", "4i", 0.2476, 0, 0.0032], ["Ni", "8j", 0.1091, 0.2489, 0.6787], ["Pt", "4i", 0.3572, 0, 0.6629], ["Al", "4i", 0.136, 0, 0.3314]], "relaxed_in": "r²SCAN", "starting_structure": "a calculated one from the Alexandria database"}, "values": {"sites": {"Ni1": {"Vzz_1e21_V_per_m2": -1.38, "asymmetry": 0.36, "isotope": "61Ni", "quadrupole_coupling_size_MHz": 5.4, "highest_NQR_line_MHz": 2.75}, "Ni2": {"Vzz_1e21_V_per_m2": -0.92, "asymmetry": 0.15, "isotope": "61Ni", "quadrupole_coupling_size_MHz": 3.61, "highest_NQR_line_MHz": 1.81}, "Ni3": {"Vzz_1e21_V_per_m2": -1.04, "asymmetry": 0.99, "isotope": "61Ni", "quadrupole_coupling_size_MHz": 4.07, "highest_NQR_line_MHz": 2.35}, "Pt": {"Vzz_1e21_V_per_m2": -8.99, "asymmetry": 0.38, "Vzz_axis": "at 65° to its shortest bond (to Al)"}, "Al": {"Vzz_1e21_V_per_m2": 0.85, "asymmetry": 0.17, "isotope": "27Al", "quadrupole_coupling_size_MHz": 3.03, "highest_NQR_line_MHz": 0.903}}}, "ground_state": {"method": "r²SCAN", "program": "our DFT code", "energy_above_hull_meV_per_atom": 65, "magnetic_order": "ferromagnetic"}, "notes_on_the_results": {"notes": ["By Löwdin's projections in our DFT code, Pt's d orbitals hold 9.06 electrons, and dxy + dx²−y² − (dxz + dyz)/2 − dz² is 0.00, with z along the axis of Vzz. These counts move charge from anions to cations, so they compare only between sites with like neighbours, and to about 0.03 electron. A positive imbalance makes Vzz more positive, but uneven p orbitals, which aren't counted, often outweigh it.", "The gradient at Pt is what is left of large parts that cancel.", "The gradient at Ni1, Ni2 and Ni3 is less sure than the known error says. In our repeats of gradients over 0.3 × 10²¹ V/m² that passed our other checks, our DFT code's and VASP's sizes differed by over a quarter at 17 of 48 sites of Ni, against 4% of the sites of most other elements.", "At Ni1, Ni2, Ni3 and Al, a coarser mesh of k-points may change the gradient by up to a quarter, or by 0.04 × 10²¹ V/m² where it is small.", "Where the asymmetry is near 1, Vzz's sign and axis say little."]}, "run_times": {"this_property": ["Our DFT code, r²SCAN single point with electric field gradients (12 atoms, 1,470 k-points, spin-polarised): 3.8 min on 16 vCPUs (Intel Xeon).", "Our DFT code, r²SCAN single point with electric field gradients on a coarser k-mesh as a check (12 atoms, 675 k-points, spin-polarised): 1.7 min on 16 vCPUs (Intel Xeon).", "Our DFT code, r²SCAN single point (12 atoms, 676 k-points, spin-polarised): 83 s on 16 vCPUs (AMD EPYC).", "Together these used 1.8 vCPU-hours."]}}